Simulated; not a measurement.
{"formula": "KCuSbI6", "space_group": "C2", "property": "Bader charges", "method": {"name": "r²SCAN+U+rVV10 (U = 3 eV on Cu), with Bader's analysis of the density", "program": "our DFT code", "known_error": "In our tests on over 100 crystals, our DFT code's and VASP's mean charges of an element differed by 0.01 e in the median, and by about 0.3 e at most, in perchlorates, where our DFT code's match a calculation with all the electrons."}, "notes": ["A Bader charge is not an oxidation state: in a salt it's usually smaller, and in an alloy it also counts how the atoms share the space.", "Our own script averages the atoms' charges, and gives any maximum of the density on a bond between two like atoms of a non-metal or metalloid to those atoms.", "Electrons between the atoms, as in an electride, count as an atom's unless the density has a maximum there.", "The values leave out spin–orbit coupling."], "caution": "The crystal's structure or ground state is in some doubt; see the notes after the results.", "values": {"mean_charges_e": {"K": 0.88, "Cu": 0.38, "Sb": 1.03, "I": -0.38}, "mean_basin_volumes_Å3": {"K": 25.7, "Cu": 17.1, "Sb": 22.0, "I": 49.6}}, "structure": {"cell": {"a": 9.324, "b": 11.048, "c": 7.838, "beta": 113.79}, "sites": [["K", "2a", 0, 0, 0], ["Cu", "2b", 0, 0.1837, 0.5], ["Sb", "2b", 0, 0.5318, 0.5], ["I", "4c", 0.1012, 0.3254, 0.7858], ["I", "4c", 0.1252, 0.6948, 0.8063], ["I", "4c", 0.1904, 0.0069, 0.5149]], "relaxed_in": "r²SCAN+U+rVV10 (U = 3 eV on Cu)", "starting_structure": "a calculated one from the Alexandria database"}, "ground_state": {"method": "r²SCAN+U+rVV10", "program": "our DFT code", "energy_above_hull_meV_per_atom": 86, "magnetic_order": "none"}, "notes_on_the_results": {"notes": ["The remaining notes are on the crystal's structure and ground state.", "The crystal comes out as a metal with its U, which suits insulators: a U favours moments, and an order of charges or orbitals that would open a gap can be missed."]}, "run_times": {"this_property": ["Our DFT code, r²SCAN+U+rVV10 single point with Bader charges (9 atoms, 294 k-points): 50 s on 16 vCPUs (Intel Xeon)."]}}